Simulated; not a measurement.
{"step": "CH3CH* → CH3* + CH*", "face": "RuAl(100)", "about": "Part of a network of reactions for the thermal atomic layer deposition of RuAl on itself. The slab was cut from the crystal at rev-vdW-DF2's lattice (a = 2.993 Å), and is 8.8 Å thick, with its lowest 57% of atoms held and Al outermost. In rev-vdW-DF2 it had the lowest surface energy of 8 endings of 5 low-index faces that aren't polar, each in its smallest cell, at chemical potentials midway between those of the film's equilibria with its two neighbouring solids. In rev-vdW-DF2's tests of this slab with Cl, CO and an adatom, a finer k-mesh than the energies' moved an energy of adsorption by up to 0.02 eV (0.9%), a wider cell (where the site was the same) by 0.02 eV (0.9%), and more held layers by 0.02 eV (1.2%), where the percentages are of those energies' mean size.", "method": "Plane-wave PAW DFT in our DFT code. rev-vdW-DF2 made the structures and vibrations, from starts that learned potentials proposed, and r²SCAN+rVV10, optB88-vdW and RPBE are single points on those structures. optB88-vdW is close kin to rev-vdW-DF2, so their agreement shows little, and RPBE has no dispersion, so it binds large fragments too weakly. A star marks what is adsorbed. Each fragment is alone in its cell on a clean face, where a film that grows is crowded and rough. Energies are electronic, with no zero-point energy unless they say so. The slab is Al48Ru36, with its lowest 48 atoms held, in a cell of 1.07 nm² by 25 Å, with a dipole correction. Its k-mesh is 2×2 shifted for structures and 3×3 for energies, which are extrapolated from a Gaussian smearing of 0.2 eV. Each energy had a search for lower electronic states. rev-vdW-DF2's also tested for a magnet, and the other methods have spin only where it found one. Wavenumbers are with the slab held still, so by the reduced mass the stretch of a bond to one of its atoms is too low, by up to about half where that atom is much the lighter. Reactants and products are each at their lowest found, and apart, from runs that aren't among those timed here. Atoms count as bonded within 1.22 times the sum of their covalent radii plus 0.1 Å, and hollows of different stacking aren't told apart.", "search": "The learned potential PET-MAD began 18 scans and 40 guesses with the bonds half made, and refined the lowest, which it also tried at 24 other places. Another learned potential climbed from 32 copies of the lowest tops. DFT tried 1 of the lowest paths, and a lower one may exist. Moves between sites and conformers are taken to be faster than the step. One calculator jumped between all these structures, which is the likely cause of any warning on its trajectory's energy.", "known_errors": ["Against 15 barriers of small molecules on Ru, Rh, Ir and NiAl, derived from measurements (three are those of functionals that match molecular beams, one of them RPBE), the mean absolute error was 0.41 eV (46% of the mean size) in rev-vdW-DF2, 0.50 (55%) in r²SCAN+rVV10, 0.35 (39%) in optB88-vdW and 0.16 (18%) in RPBE. On average rev-vdW-DF2 put the 7 from the gas 0.56 eV (77%) too low, the 5 splittings on the surface 0.29 eV (31%) too low and the 3 recombinations 0.28 eV (22%) too high. In rev-vdW-DF2, 29 differences between them of over 0.2 eV (0.87 on average) were 58% off, and 86% had the right sign. So rev-vdW-DF2 missed our pass mark (0.2 eV and 25%, with differences under 50% off and 85% right in sign). RPBE met it. Trends between faces are barely tested. No measured case had a halogen, a precursor or a large ligand, or was on Mo or a silicide.", "A random 162 steps were searched again on PET-MAD alone, about three times as hard and from another seed. In rev-vdW-DF2 its top was over 0.1 eV lower (about 14% of a typical barrier) in 24, and that much higher in 11. Only 10 of the lower ones were converged saddles that lead to the products, and those were at most 0.5 eV lower.", "As a test of the program alone, VASP made r²SCAN+rVV10 single points on the same structures for 1099 steps of smaller fragments without spin. Its barriers differed from our DFT code's by a mean 0.004 eV (0.6% of their mean size), and by at most 0.03."], "outcome": "The top is a saddle that was converged on DFT's forces, with a negative curvature along its mode. DFT relaxations from its two sides gave the structures before and after it. Those could stop at 0.05 eV/Å, so either may be a shelf and no true minimum.", "top_above_the_reactants_eV": {"rev-vdW-DF2": 1.51, "r²SCAN+rVV10": 1.4, "optB88-vdW": 1.59, "RPBE": 1.69, "range": "0.29 eV, 19% of their mean size (0.19 eV without RPBE)"}, "reaction_energy_eV": {"rev-vdW-DF2": 0.14, "r²SCAN+rVV10": 0.08, "optB88-vdW": 0.16, "RPBE": 0.15, "range": "0.08 eV, 60% of their mean size (0.08 eV without RPBE)", "signs": "agree"}, "rates": {"about": "By transition-state theory, at kT/h over the highest in free energy of the top and the two sides, with no tunnelling, diffusion or count of equivalent paths. Where two fragments meet, a constant is per site, and is to be multiplied by both coverages. The adsorbate's atoms vibrate harmonically on a rigid slab, with imaginary modes and those under 50 cm⁻¹ raised to that, which understates the entropy of what is loosely bound.", "°C": [200, 300, 400], "forward": {"rev-vdW-DF2_zero_point_change_to_the_top_eV": -0.09, "rev-vdW-DF2_prefactor_over_the_top_at_300_°C_per_s": "9.0e+12", "log10_rate_constant_per_s": {"rev-vdW-DF2": [-2.2, 0.5, 2.4], "r²SCAN+rVV10": [-1.0, 1.5, 3.2], "optB88-vdW": [-3.1, -0.3, 1.8], "RPBE": [-4.2, -1.1, 1.0], "range": [3.2, 2.6, 2.2], "range_without_RPBE": [2.1, 1.8, 1.4]}}, "backward": {"rev-vdW-DF2_zero_point_change_to_the_top_eV": 0.05, "rev-vdW-DF2_prefactor_over_the_top_at_300_°C_per_s": "1.0e+12", "log10_rate_constant_per_s": {"rev-vdW-DF2": [-3.0, -0.4, 1.4], "r²SCAN+rVV10": [-2.5, 0.0, 1.8], "optB88-vdW": [-3.7, -1.0, 0.9], "RPBE": [-4.9, -2.0, 0.1], "range": [2.4, 2.0, 1.7], "range_without_RPBE": [1.2, 1.0, 0.9]}}}, "in_rev-vdW-DF2": {"apart": {"CH3CH*": "C to 2 Al", "CH3*": "C to 1 Al", "CH*": "C to 4 Al and 1 Ru"}, "along_the_path": {"before": {"eV_against_the_top_on_the_structures_mesh": -1.2, "parting_C1–C3_Å": 1.52, "bonded": "C to 2 Al"}, "top": {"eV_against_the_top_on_the_structures_mesh": 0.0, "parting_C1–C3_Å": 2.17, "bonded": "C to 2 Al and 1 Ru; C to 1 Al"}, "after": {"eV_against_the_top_on_the_structures_mesh": -1.12, "parting_C1–C3_Å": 3.18, "bonded": "C to 3 Al and 1 Ru; C to 1 Al"}}, "at_the_top": {"bonds_to_the_slab_Å": {"C1–Al(s)": [1.96, 2.19], "C1–Ru(s)": [2.22], "C3–Al(s)": [2.16]}, "own_bonds_Å": {"C1–H2": 1.11, "C3–H4": 1.09, "C3–H5": 1.11, "C3–H6": 1.1}, "bader_charge_e": -1.64, "bader_charges_e": {"C1": -1.19, "H2": -0.01, "C3": -0.45, "H4": 0.03, "H5": -0.01, "H6": 0.0}, "work_function_eV": {"clean": 3.36, "with_it": 3.43}, "d_band_centre_of_the_bonded_atoms_when_clean_eV": -1.24, "largest_move_of_a_slab_atom_Å": 0.16, "wavenumbers_cm-1": "425i 113 134 200 337 401 485 647 712 735 983 1125 1369 1402 2863 2883 3017 3090", "structure_Å": "C1 0.00 0.00 1.00; H2 -0.64 0.37 1.82; C3 1.58 0.68 2.30; H4 1.42 -0.22 2.89; H5 2.68 0.88 2.28; H6 1.09 1.55 2.75; Ru(s) -0.21 0.41 -1.18; Al(s) 1.86 0.80 0.16; Al(s) 0.22 -1.75 0.14"}}, "run_times": ["a search for a fragment's poses with the learned potential PET-MAD (90 atoms): 200 s on 16 vCPUs (AMD EPYC).", "a search for a step's saddles with the learned potential PET-MAD (90 atoms): 735 s on 16 vCPUs (AMD EPYC).", "rev-vdW-DF2 search for a saddle and its ends in our DFT code, with the learned potential PET-MAD choosing the steps (90 atoms): 565 s on 16 vCPUs (AMD EPYC).", "rev-vdW-DF2 relaxation of a slab in our DFT code (84 atoms): 28 s on 16 vCPUs (AMD EPYC).", "rev-vdW-DF2 single point on a slab in our DFT code, with a search for lower electronic states, 3 runs (84 to 90 atoms): 19 to 223 s each on 16 vCPUs (AMD EPYC).", "r²SCAN+rVV10 single point on a slab in our DFT code, with a search for lower electronic states, 2 runs (84 to 90 atoms): 89 to 171 s each on 16 vCPUs (AMD EPYC).", "optB88-vdW single point on a slab in our DFT code, with a search for lower electronic states, 2 runs (84 to 90 atoms): 42 to 43 s each on 16 vCPUs (AMD EPYC).", "RPBE single point on a slab in our DFT code, with a search for lower electronic states, 2 runs (84 to 90 atoms): 21 to 43 s each on 16 vCPUs (AMD EPYC).", "searches for saddles and their ends with a learned potential, and not DFT (90 atoms): 28 s on one shared H100.", "rev-vdW-DF2 force constants of an adsorbate by finite differences in our DFT code (90 atoms): 482 s on 16 vCPUs (AMD EPYC)."]}